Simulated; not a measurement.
{"formula": "Ag7NbS6", "space_group": "P1", "property": "electric field gradients and quadrupole couplings", "method": {"name": "r²SCAN", "program": "dft", "known_error": "In our tests on 74 crystals, 83 quadrupole couplings of various elements lay typically 10% from the measured ones, and within 25% four times in five, though small ones can be far off."}, "notes": ["The gradients are for atoms at rest. Vzz is the tensor's principal value of largest size. A coupling is the size of eQVzz/h, for the isotope's tabulated quadrupole moment Q (Stone, IAEA, INDC(NDS)-0833, 2021). A site's number counts its element's sites in the structure's order.", "The remaining notes are on the crystal's structure and ground state.", "r²SCAN puts Cu's and Ag's filled d levels too high, so such a compound's gap is typically 0.6 to 1.1 eV too narrow, and can close."], "caution": "Some of these results are doubtful; see the notes after them.", "values": {"sites": {"Ag1": {"Vzz_1e21_V_per_m2": 9.48, "asymmetry": 0.74}, "Ag2": {"Vzz_1e21_V_per_m2": 10.4, "asymmetry": 0.63}, "Ag3": {"Vzz_1e21_V_per_m2": 9.14, "asymmetry": 0.91}, "Ag4": {"Vzz_1e21_V_per_m2": -14.5, "asymmetry": 0.16}, "Ag5": {"Vzz_1e21_V_per_m2": -12.5, "asymmetry": 0.41}, "Ag6": {"Vzz_1e21_V_per_m2": -7.55, "asymmetry": 0.7}, "Ag7": {"Vzz_1e21_V_per_m2": -9.26, "asymmetry": 0.91}, "Nb": {"Vzz_1e21_V_per_m2": 4.44, "asymmetry": 0.28, "Vzz_axis": "at 43° to its shortest bond (to S)", "isotope": "93Nb", "quadrupole_coupling_size_MHz": 34.3, "highest_NQR_line_MHz": 5.69}, "S1": {"Vzz_1e21_V_per_m2": -4.81, "asymmetry": 0.68, "isotope": "33S", "quadrupole_coupling_size_MHz": 8.08, "highest_NQR_line_MHz": 4.34}, "S2": {"Vzz_1e21_V_per_m2": 5.3, "asymmetry": 0.52, "isotope": "33S", "quadrupole_coupling_size_MHz": 8.89, "highest_NQR_line_MHz": 4.64}, "S3": {"Vzz_1e21_V_per_m2": 4.77, "asymmetry": 0.97, "isotope": "33S", "quadrupole_coupling_size_MHz": 8.01, "highest_NQR_line_MHz": 4.58}, "S4": {"Vzz_1e21_V_per_m2": 4.8, "asymmetry": 0.66, "isotope": "33S", "quadrupole_coupling_size_MHz": 8.05, "highest_NQR_line_MHz": 4.31}, "S5": {"Vzz_1e21_V_per_m2": 4.42, "asymmetry": 0.59, "isotope": "33S", "quadrupole_coupling_size_MHz": 7.42, "highest_NQR_line_MHz": 3.92}, "S6": {"Vzz_1e21_V_per_m2": 5.84, "asymmetry": 0.37, "isotope": "33S", "quadrupole_coupling_size_MHz": 9.81, "highest_NQR_line_MHz": 5.02}}}, "structure": {"cell": {"a": 7.282, "b": 7.412, "c": 7.423, "alpha": 115.79, "beta": 118.73, "gamma": 93.5}, "sites": [["Ag", "1a", 0, 0, 0], ["Ag", "1a", 0.0437, 0.6694, 0.1599], ["Ag", "1a", 0.3225, 0.4971, 0.6529], ["Ag", "1a", 0.528, 0.8174, 0.5908], ["Ag", "1a", 0.6766, 0.1045, 0.1155], ["Ag", "1a", 0.7653, 0.552, 0.3891], ["Ag", "1a", 0.9189, 0.344, 0.6737], ["Nb", "1a", 0.2186, 0.0875, 0.6916], ["S", "1a", -0.0025, 0.3704, 0.2298], ["S", "1a", 0.2823, 0.8986, 0.8816], ["S", "1a", 0.357, 0.04, 0.4554], ["S", "1a", 0.3487, 0.4455, 0.9808], ["S", "1a", 0.7276, 0.6081, 0.7391], ["S", "1a", 0.8357, 0.952, 0.4205]], "relaxed_in": "r²SCAN", "starting_structure": "a calculated one from the Alexandria database"}, "ground_state": {"method": "r²SCAN", "program": "dft", "energy_above_hull_meV_per_atom": 36, "magnetic_order": "none"}, "notes_on_the_results": {"notes": ["By Löwdin's projections, Nb's d orbitals hold 3.96 electrons, and dxy + dx²−y² − (dxz + dyz)/2 − dz² is +0.02, with z along the axis of Vzz. These counts move charge from anions to cations, so they compare only between sites with like neighbours, and to about 0.03 electron. A positive imbalance makes Vzz more positive, but uneven p orbitals, which aren't counted, often outweigh it.", "Where the asymmetry is near 1, Vzz's sign and axis say little."]}, "run_times": {"this_property": ["r²SCAN single point with electric field gradients (14 atoms, 5×5×5 k-mesh): 18 s on 16 vCPUs (AMD EPYC).", "r²SCAN single point (14 atoms, 5×5×5 k-mesh): 31 s on 16 vCPUs (AMD EPYC).", "Together these used 13 vCPU-minutes."]}}